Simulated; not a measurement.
{"formula": "SrCa2Ir", "space_group": "Cmcm", "property": "Mössbauer parameters", "of": {"nucleus": "193Ir"}, "method": {"name": "r²SCAN", "program": "dft", "known_error": "These runs use's own PAW data, which differ from the ground state's."}, "notes": ["Spin–orbit coupling is left out, which can move the gradients at and beside Ir. In our tests it moved some heavy elements' by next to nothing, and Bi's in Bi₂Se₃ by over half."], "values": {"sites": {"Ir": {"isomer_shift_mm_per_s": 2.07, "quadrupole_splitting_mm_per_s": 1.25, "Vzz_1e21_V_per_m2": 7.53, "asymmetry": 0.69, "Vzz_axis": "along a"}}}, "structure": {"cell": {"a": 4.271, "b": 12.529, "c": 9.312}, "sites": [["Sr", "4c", 0, 0.0737, 0.25], ["Ca", "8f", 0, 0.3417, 0.0683], ["Ir", "4c", 0, 0.7522, 0.25]], "relaxed_in": "r²SCAN", "starting_structure": "a calculated one from the Alexandria database"}, "ground_state": {"method": "r²SCAN", "program": "dft", "energy_above_hull_meV_per_atom": 26, "magnetic_order": null}, "notes_on_the_results": {"notes": ["The parameters are for atoms at rest. Velocities are for the γ ray of 73 keV. The splitting has the sign of eQVzz, for the ground level's tabulated quadrupole moment Q of +751 mb (Stone, IAEA, INDC(NDS)-0833, 2021).", "By Löwdin's projections in the DFT code, Ir's d orbitals hold 8.40 electrons, and dxy + dx²−y² − (dxz + dyz)/2 − dz² is −0.04, with z along the axis of Vzz. These counts move charge from anions to cations, so they compare only between sites with like neighbours, and to about 0.03 electron. A positive imbalance makes Vzz more positive, but uneven p orbitals, which aren't counted, often outweigh it.", "The isomer shift is against Ir metal, from the density at the nucleus by a straight line that is fitted to the measured shifts of 7 sites. So few sites make the known error itself unsure, and five of them are complex ions, which we calculated in salts of our own choice."]}, "run_times": {"this_property": ["r²SCAN single point with electric field gradients (8 atoms, 1,600 k-points): 2.3 min on 4 vCPUs (Intel Xeon).", "r²SCAN single point with electric field gradients on a coarser k-mesh as a check (8 atoms, 750 k-points): 47 s on 4 vCPUs (Intel Xeon).", "r²SCAN single point (8 atoms, 400 k-points): 27 s on 4 vCPUs (AMD EPYC).", "Together these used 14 vCPU-minutes."]}}